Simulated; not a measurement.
{"formula": "AgS2O6Cl2", "space_group": "P-1", "property": "refractive index and optical absorption", "method": {"name": "r²SCAN+rVV10 by independent particles, moved to HSE06's gap, without excitons, local fields, phonons or spin–orbit coupling", "program": "dft", "known_error": "We have no test on magnets, and in our tests on 54 other crystals with direct gaps over 1.2 eV, it missed the refractive index measured below the gap by 3% on average."}, "notes": ["The onsets share the error of HSE06's gap. We have no test on such magnets, and in our tests on 44 magnetic insulators of 3d metals HSE06 missed the measured gap by 0.7 eV on average.", "The remaining notes are on the crystal's structure and ground state.", "Without a U, the gap in r²SCAN+rVV10 of a compound with moments on an open d shell can be several times too narrow.", "r²SCAN+rVV10 can choose the wrong magnetic order, or give one to a crystal that really has none."], "caution": "Some of these results are doubtful; see the notes after them.", "structure": {"cell": {"a": 4.864, "b": 5.03, "c": 9.782, "alpha": 86.13, "beta": 88.81, "gamma": 61.24}, "sites": [["Ag", "1a", 0, 0, 0], ["S", "2i", 0.3501, 0.3209, 0.8209], ["Cl", "2i", 0.3441, 0.2947, 0.615], ["O", "2i", 0.0566, 0.3287, 0.8662], ["O", "2i", 0.3616, 0.595, 0.8427], ["O", "2i", 0.3729, 0.9628, 0.1321]], "relaxed_in": "r²SCAN+rVV10", "starting_structure": "a calculated one from the Alexandria database"}, "values": {"refractive_index_at_long_wavelengths": 1.81, "electronic_permittivity": 3.26, "refractive_index_at_589_nm": 2.41, "refractive_index_at_589_nm_by_polarisation": {"at 49° from b": 1.72, "at 39° from c": 2.12, "at 8° from a": 3.15}, "birefringence_at_long_wavelengths": 0.289, "birefringence_at_589_nm": 1.429, "abbe_number": null, "onset_of_direct_absorption_at_1_per_μm_eV": 2.18, "onset_above_band_gap_eV": 0.06, "onset_of_direct_absorption_at_10_per_μm_eV": 2.18, "direct_absorption_at_589_nm_per_μm": 0, "efficiency_of_an_ideal_solar_cell_0.5_μm_thick_by_direct_absorption_percent": 18.0}, "ground_state": {"method": "r²SCAN+rVV10", "program": "dft", "energy_above_hull_meV_per_atom": 38, "magnetic_order": "antiferromagnetic"}, "notes_on_the_results": {"notes": ["Every transition is moved up by 1.33 eV, which makes the least direct gap 2.18 eV, as in HSE06. The band gap in HSE06 is 2.12 eV, and without phonons nothing is absorbed between the two.", "The transition across r²SCAN+rVV10's least direct gap is weak: its Kane energy 2|p|²/m is 0.13 eV, as a mean over polarisations. No transition at that point up to 3.0 eV higher has a mean Kane energy of 1 eV. But absorption is strong just above that gap, so the transition across the least direct gap doesn't describe the edge.", "The polarisations' onsets lie close together: their spread, from where one reaches 1 per μm to where all do, is 0.05 eV.", "Up to 9 eV, the mean ε₂, smoothed by 0.1 eV, has 5 peaks, of which the lowest in energy and the most prominent are 3.4 at 2.3 eV, 2.8 at 3.1 eV, 0.85 at 4.6 eV and 2.0 at 7.7 eV.", "The mean index doesn't rise from 656 nm to 486, where it is 2.05 and 1.67, so it has no Abbe number.", "Sunlight (AM1.5G) offers 12.0 mA/cm² above the band gap of 2.12 eV, of which a film 500 nm thick on a mirror, with no reflection at its front, absorbs 10.8 by direct transitions. With only the radiative loss of a perfect absorber with that gap, a film's efficiency would be 18.0%. That is as uncertain as the absorption near the edge.", "The shift exceeds the gap that it corrects, so the strength of the absorption near the edge is uncertain. Where that absorption is strong, the index is uncertain too, even at long wavelengths. In a magnet one shift for all transitions is crude, and those within an ion's own shell, which colour many such crystals, are missing. Local fields would lower the index and the absorption most for light polarised perpendicular to its layers. In our tests on four layered semiconductors, that index less the one within the layers was 0.2 to 0.6 too high, so a large birefringence may be half the real one, and a small one many times too small or of the wrong sign.", "The remaining notes are on the crystal's structure and ground state.", "The crystal's relaxation began in space group P-3 with 11 atoms in the primitive cell, and didn't keep that symmetry."]}, "run_times": {"this_property": ["HSE06 single point with band energies (22 atoms, 24 k-points, bands at 5 k-points, spin-polarised): 1.7 min on 16 vCPUs (Intel Xeon).", "r²SCAN+rVV10 single point with independent-particle optics (22 atoms, 96 k-points, 163 bands, k·p interpolation between the k-points, spin-polarised): 1.7 min on 16 vCPUs (Intel Xeon).", "r²SCAN+rVV10 single point with independent-particle optics (22 atoms, 96 k-points, 1 k-point for the optics, 31 empty bands, spin-polarised): 87 s on 16 vCPUs (Intel Xeon).", "Together these used 78 vCPU-minutes."]}}